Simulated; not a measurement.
{"film": "amorphous Ga₂O₃", "defect": "an oxygen vacancy", "method": "Plane-wave PAW DFT in VASP 6.6.1, with the potentials In_d, Ga_d_GW, Zn, O and H, at 450 eV, in a periodic amorphous cell of about 72 metal atoms, made self-consistent at the one k-point (¼, ¼, ¼). Each run begins with a rough one in PBEsol, which in a charged cell gives a BRMIX warning, as it starts from neutral atoms. Every run is a single point at a structure that r²SCAN relaxed in our DFT code, in a cell that a learned potential had quenched. A defect's structure is a minimum from a search about one site. It needn't be the lowest there, nor its charge the stable one. The cell has one defect for about 100 O, and a uniform background cancels any charge. Its O are matched to the perfect film's by the least movement, which also names any vacant site, and a distance from the defect is from the nearest of that site and its H. The O K edge is the absorption of X-rays by one O's 1s electron, in the dipole approximation, as the mean of three polarisations. The cell is made self-consistent, without spin, with a whole 1s electron or half of one taken from that O and from the cell, in the meta-GGA r²SCAN or LAK. With that density held, the empty levels are found at four special k-points. A line's energy is its level, plus the cost in total energy of the whole hole in the same functional, plus one constant for each method, which puts crystalline ZnO's highest peak at 537.6 eV, the median of seven published spectra, which span 1.1 eV. Lines are Gaussians, 1 eV wide at half height, and there are no vibrations or excitations of a second electron. Everything is for 528 to 548 eV. The edge is where the cross-section first reaches 0.25 Mb, the mean energy is weighted by it, and a peak is a maximum that stands out by 3% of the highest. An initial-state shift is the depth of r²SCAN's 1s level with no hole, less the mean in the perfect cell. For that, the levels of the half of the atoms that lie furthest from the defect are aligned with the perfect cell's. The O is the hydroxyl's, or at a vacancy the one within 4 Å whose level the vacancy changes most, up or down. It's compared with the O at the same site of the perfect film. A film's spectrum would be the mean over all its O. In, Ga and Zn count as bonded to O within 2.65, 2.35 and 2.5 Å, and to H within 2.45, 2.2 and 2.25, and H to O within 1.3.", "film's_making": "The film is modelled by 8 cubic, periodic and stoichiometric cells of 180 atoms, with no surface and no hydrogen of their own. A learned potential cooled each from a melt, at 10 K/ps from 1,900 to 700 K, at no pressure. r²SCAN relaxed the cells to zero pressure, though a cube keeps a shear stress of about 1 GPa, and aged them: it put a vacancy (neutral, and +2) or a proton at each O, or a hydride beside each metal atom, relaxed, undid that and relaxed again, and kept any form that was over 0.04 eV lower with no O–O or metal–metal bond. A wider search can still find lower ones. A sputtered or ALD film isn't made so, and its structure may differ.", "known_errors": "At three sites in r²SCAN with a whole hole, a 3×3×3 mesh in place of the four k-points changed the cross-section by 1% on average, and moved the edge and peaks by at most 0.1 eV, though a faint peak can come or go. No larger cell was tried, and no second code has repeated a spectrum.", "lab_check": "Six measured peaks of crystalline β-Ga₂O₃, In₂O₃ and Mg(OH)₂ were compared with our nearest ones. On the scale that we had fixed beforehand, from the highest peaks of ZnO and MgO, r²SCAN's with a whole hole were 1.0 eV off on average, or 30% of the peaks' spacing, which misses our bar of 15%. That matched different peaks of MgO, so after seeing the spectra we set the scale here on ZnO alone. On it the miss is 0.5 eV (15%) with a whole hole in either functional, which is no fresh test. Half a hole does as well on the oxides, but gives no separate first peak in the hydroxide. The heights weren't checked, and we found no measured spectrum of a film like these or of a defect.", "series": "O K edges: oxygen vacancies in amorphous Ga₂O₃", "cell": {"name": "cell 3, site 165", "atoms_with_no_defect": "Ga72 O108", "side_Å": 12.74, "film's_density_g/cm³": 5.26}, "charge": "0", "metals_about_the_vacant_site_in_the_perfect_film": "Ga3", "atoms_within_4_Å_of_the_defect_or_described_below,_by_their_numbers_in_this_cell,_xyz_in_Å": "the vacant site: 0.00 0.00 0.00; Ga 54: -1.17 -0.63 -0.57; Ga 68: -0.28 0.60 1.35; O 167: 1.73 0.81 1.10; Ga 50: 2.15 0.52 -0.61; O 75: -0.74 -0.08 -2.47; O 78: -0.56 -2.67 -0.68; O 177: 1.39 1.97 -1.59; O 147: 2.20 -0.99 -1.60; O 135: -2.14 0.10 1.97; O 77: -1.10 2.40 1.32; O 83: -2.77 0.96 -0.55; O 170: 0.29 0.17 3.10; Ga 30: 0.10 1.53 -2.80; O 140: -0.73 -2.30 2.17; O 136: -2.89 -1.60 -0.31; Ga 2: 2.89 -0.25 2.11; O 93: 2.12 -1.94 2.25; Ga 8: -2.95 1.70 1.49; Ga 31: -1.09 -3.52 0.87; O 91: -1.23 2.73 -2.34; Ga 26: 0.79 -3.50 -1.68; Ga 35: -2.15 -1.34 3.06; Ga 23: 0.55 -1.76 3.55", "O": "atom 147", "is": "the most changed O within 4 Å", "neighbours_(and_how_many_O_each_metal_has)": "Ga at 1.81 Å (4 O), Ga at 1.81 Å (4 O)", "from_the_defect_Å": 2.89, "in_the_perfect_film": "Ga at 1.85 Å (5 O), Ga at 1.94 Å (5 O), Ga at 2.00 Å (5 O)", "moved_from_there_Å": 0.22, "initial-state_shift_in_r²SCAN_eV": -0.69, "of_which_the_change_from_the_perfect_film_eV": -0.65, "absorption_in_the_perfect_film": {"cross-section_in_Mb_at_every_0.5_eV_from_528_eV": {"r²SCAN, whole hole": "0.00 0.00 0.00 0.00 0.00 0.00 0.00 0.02 0.06 0.14 0.32 0.61 1.06 1.39 1.29 1.05 0.91 0.85 0.84 0.84 0.86 0.83 0.75 0.63 0.50 0.45 0.44 0.43 0.41 0.39 0.37 0.35 0.32 0.30 0.32 0.36 0.38 0.41 0.42 0.45 0.45", "r²SCAN, half a hole": "0.00 0.00 0.00 0.00 0.00 0.00 0.01 0.03 0.07 0.15 0.25 0.42 0.72 1.05 1.24 1.19 1.07 1.05 1.02 0.97 1.05 1.15 1.09 0.86 0.70 0.64 0.63 0.59 0.53 0.49 0.45 0.41 0.37 0.37 0.40 0.42 0.44 0.46 0.50 0.53 0.50", "LAK, whole hole": "0.00 0.00 0.00 0.00 0.00 0.00 0.00 0.02 0.06 0.15 0.33 0.62 1.05 1.37 1.28 1.07 0.90 0.79 0.77 0.80 0.83 0.81 0.72 0.61 0.49 0.44 0.41 0.41 0.41 0.40 0.38 0.34 0.30 0.28 0.31 0.36 0.38 0.40 0.41 0.43 0.44"}, "peaks_in_eV_(and_Mb)": {"r²SCAN, whole hole": "534.6 (1.40)", "r²SCAN, half a hole": "535.1 (1.25), 538.6 (1.16)", "LAK, whole hole": "534.6 (1.38), 538.1 (0.83)"}, "edge_eV": {"r²SCAN, whole hole": 532.83, "r²SCAN, half a hole": 533.0, "LAK, whole hole": 532.81}, "mean_energy_eV": {"r²SCAN, whole hole": 538.77, "r²SCAN, half a hole": 539.21, "LAK, whole hole": 538.74}}, "absorption_with_the_defect": {"cross-section_in_Mb_at_every_0.5_eV_from_528_eV": {"r²SCAN, whole hole": "0.00 0.00 0.00 0.00 0.00 0.01 0.05 0.16 0.32 0.52 0.81 1.11 1.10 0.93 0.91 0.97 0.98 0.97 0.85 0.68 0.53 0.48 0.46 0.44 0.43 0.39 0.33 0.31 0.32 0.34 0.34 0.30 0.30 0.33 0.36 0.37 0.37 0.42 0.45 0.43 0.38", "r²SCAN, half a hole": "0.00 0.00 0.00 0.00 0.00 0.01 0.04 0.11 0.22 0.38 0.61 0.81 0.96 1.05 1.09 1.11 1.16 1.19 1.14 1.00 0.83 0.73 0.66 0.62 0.58 0.50 0.43 0.41 0.42 0.41 0.36 0.34 0.36 0.39 0.39 0.39 0.43 0.49 0.49 0.43 0.42", "LAK, whole hole": "0.00 0.00 0.00 0.00 0.00 0.01 0.05 0.16 0.30 0.50 0.77 1.08 1.11 0.96 0.94 0.97 0.95 0.90 0.80 0.65 0.53 0.48 0.45 0.41 0.40 0.37 0.33 0.31 0.33 0.35 0.33 0.29 0.28 0.32 0.35 0.36 0.37 0.42 0.44 0.42 0.39"}, "peaks_in_eV_(and_Mb)": {"r²SCAN, whole hole": "533.7 (1.15), 536.1 (0.98), 542.7 (0.35), 547.0 (0.45)", "r²SCAN, half a hole": "536.4 (1.19), 546.7 (0.50)", "LAK, whole hole": "533.8 (1.14), 535.5 (0.97), 542.5 (0.35), 547.0 (0.44)"}, "edge_eV": {"r²SCAN, whole hole": 531.8, "r²SCAN, half a hole": 532.11, "LAK, whole hole": 531.82}, "mean_energy_eV": {"r²SCAN, whole hole": 538.25, "r²SCAN, half a hole": 538.6, "LAK, whole hole": 538.25}}, "change_from_the_perfect_film_eV": {"edge": {"r²SCAN, whole hole": -1.04, "r²SCAN, half a hole": -0.89, "LAK, whole hole": -0.99}, "mean energy": {"r²SCAN, whole hole": -0.51, "r²SCAN, half a hole": -0.61, "LAK, whole hole": -0.48}}, "run_times": ["r²SCAN ground state, with core levels and field gradients, in VASP, 2 runs (179 to 180 atoms): 475 to 581 s each on 16 vCPUs (Intel Xeon).", "r²SCAN single point with a core hole, and its absorption at that density, in VASP, 2 runs (179 to 180 atoms): 2,031 to 2,032 s each on 16 vCPUs (AMD EPYC).", "r²SCAN single point with half a core hole, and its absorption at that density, in VASP, 2 runs (179 to 180 atoms): 1,557 to 2,359 s each on 16 vCPUs (AMD EPYC).", "LAK single point with a core hole, and its absorption at that density, in VASP, 2 runs (179 to 180 atoms): 1,421 to 2,220 s each on 16 vCPUs (AMD EPYC).", "LAK ground state, with core levels and field gradients, in VASP, 2 runs (179 to 180 atoms): 739 to 823 s each on 16 vCPUs (AMD EPYC, Intel Xeon)."]}